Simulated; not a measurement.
{"formula": "LiCd4F10", "space_group": "C2/m", "property": "effective masses", "method": {"name": "r²SCAN without spin–orbit coupling or phonons, as the bare bands' conductivity masses, averaged over each edge's carriers at 300 K", "program": "The DFT code and BoltzTraP2 26.3.1"}, "notes": ["A carrier's mass is the harmonic mean over directions.", "The distance to the next band is the least at one k-point, among the states within 0.1 eV of the edge.", "A density-of-states mass is that of one band with both spins which would hold as many carriers.", "The moments are held in their order, which a real crystal may have lost at 300 K. Another order, even of nearly the same energy, can halve or double a heavy mass.", "Values are capped at 50 mₑ. A heavier mass is only rough, and the interpolation's noise can make it far too light.", "Coordinates of k are in the reciprocal axes of the conventional cell.", "The remaining notes are on the crystal's structure and ground state.", "Where the moments lie on non-metals, the gap in r²SCAN can be far narrower than a hybrid functional's.", "r²SCAN can choose the wrong magnetic order, or give one to a crystal that really has none."], "caution": "Some of these results are doubtful; see the notes after them.", "values": {"electron_mass_mₑ": 43, "electron_masses_by_direction_mₑ": {"along b": 23, "along a": 38, "normal to the ab plane": "over 50"}, "electron_density_of_states_mass_mₑ": 11, "effective_density_of_conduction_states_at_300_K_per_cm3": 9.4e+20, "conduction_bottom_at": "near k = (0.31, 0, −0.53)", "distance_to_the_next_conduction_band_of_its_spin_eV": 2.36, "distance_to_the_conduction_bottom_of_the_other_spin_eV": 2.37, "hole_mass_mₑ": 6.4, "hole_masses_by_direction_mₑ": {"at 3° from a": 4.4, "along b": 5.1, "at 3° from the normal to the ab plane": 23}, "hole_density_of_states_mass_mₑ": 12, "effective_density_of_valence_states_at_300_K_per_cm3": 9.9e+20, "valence_top_at": "near k = (0.71, 0.25, −0.38)", "distance_to_the_next_valence_band_of_its_spin_eV": 0.0, "distance_to_the_valence_top_of_the_other_spin_eV": 0.02}, "structure": {"cell": {"a": 6.592, "b": 3.786, "c": 14.956, "beta": 95.85}, "sites": [["Li", "2a", 0, 0, 0], ["Cd", "4i", 0.1914, 0, 0.6051], ["Cd", "4i", 0.4258, 0, 0.1849], ["F", "4i", 0.0787, 0, 0.1302], ["F", "4i", 0.1541, 0, 0.4477], ["F", "4i", 0.2288, 0, 0.7625], ["F", "4i", 0.3736, 0, 0.027], ["F", "4i", 0.4631, 0, 0.3422]], "relaxed_in": "r²SCAN", "starting_structure": "a calculated one from the Alexandria database"}, "ground_state": {"method": "r²SCAN", "program": "dft", "energy_above_hull_meV_per_atom": 34, "magnetic_order": "ferromagnetic", "kind_of_order_is_decided_in_this_method": false}, "notes_on_the_results": {"notes": ["Electrons, whose edge lies at a point near k = (0.31, 0, −0.53): 23.3 mₑ along b, 38.3 along a and 28000 normal to the ab plane, with a harmonic mean of 43.4. Their density-of-states mass, that of one band with both spins which would hold as many carriers as all their valleys do, is 11.2 mₑ. At the edge's own wavevector, the next band of its spin lies 3.06 eV higher. Among the states within 0.1 eV of the edge, that vertical distance falls to about 2.36 eV. The other spin's edge lies about 2.37 eV higher.", "The gap of these bands, 1.75 eV, is well under HSE06's, 3.45, so their edges may be other states than the real ones, or have other shapes.", "The remaining notes are on the crystal's structure and ground state.", "The crystal's relaxation began in space group R-3m with 15 atoms in the primitive cell, and didn't keep that symmetry.", "The magnetic order is undecided, since an order that lay near or below parallel spins in rougher runs has no final run on this structure."], "on_the_method": {"known_error": "We have no test on magnets or on bands as narrow as its electrons' and holes', whose masses depend strongly on the functional, and whose real carriers often hop as small polarons."}}, "run_times": {"this_property": ["r²SCAN single point with band energies, 6 runs (15 atoms, 200 k-points, spin-polarised): from 8 s (bands at 2 k-points) to 67 s (bands at 320 k-points) on 16 vCPUs, summing to 4.2 min.", "BoltzTraP2, band interpolation and Boltzmann transport (15 atoms, 18 bands, 604 irreducible k-points): 15 s on 4 vCPUs (AMD EPYC).", "Together these used 68 vCPU-minutes."]}}